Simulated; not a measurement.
{"formula": "MgZn2Rh3O8", "space_group": "R-3m", "property": "magnetic moments under pressure", "method": {"name": "r²SCAN, from cells of slightly less and more volume with the shape and atoms relaxed, at 0 K", "program": "dft", "known_error": "In our tests of r²SCAN on three strongly magnetic metals, the net moment's fall with pressure was within 12% of the measured one in two of them, but three times too small in YFe₂, and in 29 crystals whose d ln m/d ln V was 1 or more, another meta-GGA found no magnetic order in half, and typically differed by a factor of two in the rest."}, "notes": ["The remaining notes are on the crystal's structure and ground state.", "Without a U, r²SCAN can turn an insulating oxide or halide with moments into a metal.", "r²SCAN can give a metal moments that are too large, or that the real one lacks, and can choose the wrong order."], "caution": "The crystal's structure or ground state is in some doubt; see the notes after the results.", "structure": {"cell": {"a": 6.06, "c": 14.317}, "sites": [["Mg", "3a", 0, 0, 0], ["Zn", "6c", 0, 0, 0.3827], ["Rh", "9d", 0.5, 0, 0.5], ["O", "6c", 0, 0, 0.2412], ["O", "18h", 0.1544, 0.8456, 0.0889]], "relaxed_in": "r²SCAN", "starting_structure": "a guess, made by putting other elements into another crystal's structure, and relaxing or resizing it with learned potentials"}, "values": {"log_moment_slope_with_log_volume": 0.6, "hydrostatic_bulk_modulus_GPa": 185}, "ground_state": {"method": "r²SCAN", "program": "dft", "energy_above_hull_meV_per_atom": 0, "magnetic_order": "antiferromagnetic", "kind_of_order_is_decided_in_this_method": false}, "notes_on_the_results": {"notes": ["With 2% less and more volume (steps of 0.02 in ln V), and the shape and atoms relaxed, in the same magnetic order, the pressure changes by +3.86 and −3.52 GPa, which is a bulk modulus of 185 GPa. Each 1% of volume changes a by 0.27% and c by 0.45%.", "The integral of the spin density's size, which is 0.07 μB per atom, changes by −1.23% when squeezed and by +1.16% when stretched, so d ln m/d ln V is 0.60.", "The remaining notes are on the crystal's structure and ground state.", "The magnetic order is undecided, since the lowest states are too close to rank with confidence.", "The ground state's Fermi level lies about 0.2 eV below a gap of about 1.3 eV, with 2 holes between them for every 28 atoms."]}, "run_times": {"this_property": ["r²SCAN relaxation in a fixed cell, 5 runs (28 atoms, 320 k-points, spin-polarised): from 21 s (2 steps) to 41 s (4 steps) on 16 vCPUs (AMD EPYC), summing to 2.6 min."]}}